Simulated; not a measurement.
{"series": "Capture at the levels of Ti_Si–C_i in 4H-SiC", "what_changes": "the charge", "about": "These values are gathered from the members' own records, and the series may have further members that aren't given here. A pair of members is compared in the methods that have both. The methods disagree on it if two put it in opposite orders, each by more than any stated margin, and it's otherwise too close to tell if one is within that margin. Signs are counted likewise. A percentage is null where the mean size is within the margin. Agreement between methods doesn't show that they're right.", "quantities": [{"quantity": "the level above the valence band, in eV", "methods_and_checks": ["DFT, in supercells of 120 to 224 sites, with the screened hybrid HSE06, r²SCAN with 1/ε∞ of exact exchange (DD-r²SCAN), the middle-range hybrid HISS and plain r²SCAN. Each has its own band edges and its own curves, along the line between the two charges' minima. A small v is a vacancy. HSE06's levels passed their lab check, missing 55 measured ones, mostly in Si, Ge and GaN, by 0.13 eV on average (10% of the gap), while HISS's and r²SCAN's failed it. HSE06's differences within a host missed by 0.14 eV, nearly their own mean size, its only three in oxides were about 0.4 eV too shallow, and no gate oxide or silicon nitride was checked."], "members": [{"member": "(+2/+1)", "note": "It lies on the quasi-cubic site of Si. +1 is never the stable charge. Its own record has further notes.", "HSE06": 1.02, "DD-r²SCAN": 1.1, "HISS": 1.23, "r²SCAN": 0.65}, {"member": "(+1/0)", "note": "It lies on the quasi-cubic site of Si. +1 is never the stable charge.", "DD-r²SCAN": 1.17, "HISS": 1.22, "r²SCAN": 0.72}, {"member": "(0/-1)", "note": "It lies on the quasi-cubic site of Si.", "HSE06": 2.25, "DD-r²SCAN": 2.33, "HISS": 2.51, "r²SCAN": 1.83}]}, {"quantity": "the mean of the two charges' relaxation energies, in eV", "methods_and_checks": ["DFT, in supercells of 120 to 224 sites, with the screened hybrid HSE06, r²SCAN with 1/ε∞ of exact exchange (DD-r²SCAN), the middle-range hybrid HISS and plain r²SCAN. Each has its own band edges and its own curves, along the line between the two charges' minima. A small v is a vacancy. These missed their lab check: 20 in HSE06, mostly in GaN, were too large by 0.17 eV on average (53% of their mean), as an offset and not a factor, though changes within a host were good to 28%."], "members": [{"member": "(+2/+1)", "note": "It lies on the quasi-cubic site of Si. +1 is never the stable charge. Its own record has further notes.", "HSE06": 0.88, "DD-r²SCAN": 0.87, "r²SCAN": 0.76}, {"member": "(+1/0)", "note": "It lies on the quasi-cubic site of Si. +1 is never the stable charge.", "HSE06": 0.66, "DD-r²SCAN": 0.67, "HISS": 0.71, "r²SCAN": 0.62}, {"member": "(0/-1)", "note": "It lies on the quasi-cubic site of Si.", "HSE06": 0.43, "DD-r²SCAN": 0.44, "HISS": 0.49, "r²SCAN": 0.4}]}, {"quantity": "the classical barrier to capturing an electron, in eV, where the level is in the gap and the curves give one under 2.5", "methods_and_checks": ["DFT, in supercells of 120 to 224 sites, with the screened hybrid HSE06, r²SCAN with 1/ε∞ of exact exchange (DD-r²SCAN), the middle-range hybrid HISS and plain r²SCAN. Each has its own band edges and its own curves, along the line between the two charges' minima. A small v is a vacancy. These missed their lab check: half of 16 in HSE06 were 0.12 to 2.3 eV where the measured activation energy is under 0.09, so a high one doesn't show that the real capture is slow."], "members": [{"member": "(+2/+1)", "note": "It lies on the quasi-cubic site of Si. +1 is never the stable charge. Its own record has further notes. HSE06's is not found, as the level stops moving."}, {"member": "(+1/0)", "note": "It lies on the quasi-cubic site of Si. +1 is never the stable charge. HSE06's and DD-r²SCAN's rest on an extended curve."}, {"member": "(0/-1)", "note": "It lies on the quasi-cubic site of Si."}]}, {"quantity": "the classical barrier to capturing a hole, in eV, where the level is in the gap and the curves give one under 2.5", "methods_and_checks": ["DFT, in supercells of 120 to 224 sites, with the screened hybrid HSE06, r²SCAN with 1/ε∞ of exact exchange (DD-r²SCAN), the middle-range hybrid HISS and plain r²SCAN. Each has its own band edges and its own curves, along the line between the two charges' minima. A small v is a vacancy. These missed their lab check: half of 16 in HSE06 were 0.12 to 2.3 eV where the measured activation energy is under 0.09, so a high one doesn't show that the real capture is slow."], "members": [{"member": "(+2/+1)", "note": "It lies on the quasi-cubic site of Si. +1 is never the stable charge. Its own record has further notes.", "HSE06": 0.0, "DD-r²SCAN": 0.01, "HISS": 0.01, "r²SCAN": 0.01}, {"member": "(+1/0)", "note": "It lies on the quasi-cubic site of Si. +1 is never the stable charge. HSE06's, DD-r²SCAN's and r²SCAN's rest on an extended curve.", "HSE06": 0.08, "r²SCAN": 0.01}, {"member": "(0/-1)", "note": "It lies on the quasi-cubic site of Si."}]}]}